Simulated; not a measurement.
{"formula": "Nb2V3Si", "space_group": "R-3m", "property": "electric field gradients and quadrupole couplings", "method": {"name": "r²SCAN", "program": "dft", "known_error": "In our tests on 74 crystals, 83 quadrupole couplings of various elements lay typically 10% from the measured ones, and within 25% four times in five, though small ones can be far off."}, "notes": ["The gradients are for atoms at rest. Vzz is the tensor's principal value of largest size. A coupling is the size of eQVzz/h, for the isotope's tabulated quadrupole moment Q (Stone, IAEA, INDC(NDS)-0833, 2021)."], "caution": "Some of these results are doubtful; see the notes after them.", "values": {"sites": {"Nb": {"Vzz_1e21_V_per_m2": -2.52, "asymmetry": 0.0, "Vzz_axis": "along c (towards a neighbouring Nb)", "isotope": "93Nb", "quadrupole_coupling_size_MHz": 19.5, "highest_NQR_line_MHz": 3.25}, "V": {"Vzz_1e21_V_per_m2": 1.64, "asymmetry": 0.77, "isotope": "51V", "quadrupole_coupling_size_MHz": 2.06, "highest_NQR_line_MHz": 0.413}, "Si": {"Vzz_1e21_V_per_m2": -3.1, "asymmetry": 0.0}}}, "structure": {"cell": {"a": 4.897, "c": 12.715}, "sites": [["Nb", "6c", 0, 0, 0.3739], ["V", "9d", 0.5, 0, 0.5], ["Si", "3a", 0, 0, 0]], "relaxed_in": "r²SCAN", "starting_structure": "a calculated one from the Alexandria database"}, "ground_state": {"method": "r²SCAN", "program": "dft", "energy_above_hull_meV_per_atom": 33, "magnetic_order": "none"}, "notes_on_the_results": {"notes": ["By Löwdin's projections, Nb's d orbitals hold 4.40 electrons, and dxy + dx²−y² − (dxz + dyz)/2 − dz² is +0.01, with z along the axis of Vzz. These counts move charge from anions to cations, so they compare only between sites with like neighbours, and to about 0.03 electron. A positive imbalance makes Vzz more positive, but uneven p orbitals, which aren't counted, often outweigh it.", "At V and Si, a coarser mesh of k-points may change the gradient by up to a quarter, or by 0.04 × 10²¹ V/m² where it is small."]}, "run_times": {"this_property": ["r²SCAN single point with electric field gradients (6 atoms, 17×17×17 k-mesh): 10 s on 16 vCPUs (AMD EPYC).", "r²SCAN single point with electric field gradients (6 atoms, 13×13×13 k-mesh): 16 s on 4 vCPUs (AMD EPYC).", "r²SCAN single point (6 atoms, 1,024 k-points): 14 s on 4 vCPUs (AMD EPYC).", "Together these used 4.7 vCPU-minutes."]}}